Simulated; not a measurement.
{"formula": "CaNiRh2B", "space_group": "P4/mmm", "property": "magnetic ground state among collinear orders", "method": {"name": "r²SCAN", "program": "dft", "known_error": "On metals of V to Ni other than oxides and halides in our tests, it told rightly whether a magnet has a net moment or is an antiferromagnet in 82 of 96, made strong magnets' net moments 14% too large on average, and gave moments to 13 of 22 that have no magnetic order. Its competing phases and elements may have used any of our builds. Put on one zero, their energies agreed within 0.13 meV per atom in nine of ten, but about one magnetic run in fifty ended in another state."}, "notes": ["The moments are spins alone, and a site's is that within a sphere whose radius is about 0.4 of its atom's shortest bond.", "Moments that are too large can reverse the polarisation's sign, as they do in iron.", "In our tests r²SCAN made most magnetic metals' net moments too large, a few by over half. A weak moment can be several times too large, and even a large one may not be real."], "caution": "Some of these results are doubtful; see the notes after them.", "structure": {"cell": {"a": 4.17, "c": 3.977}, "sites": [["Ca", "1a", 0, 0, 0], ["Ni", "1c", 0.5, 0.5, 0], ["Rh", "2e", 0, 0.5, 0.5], ["B", "1d", 0.5, 0.5, 0.5]], "relaxed_in": "r²SCAN", "starting_structure": "a calculated one from the Alexandria database"}, "values": {"magnetic_order": "ferromagnetic", "kind_of_order_is_decided_in_this_method": true, "net_moment_μB_per_formula_unit": 0.71, "magnetisation_T": 0.12, "site_moments_μB": {"Ni": 0.45, "Rh": 0.18}, "spin_polarisation_at_fermi_level_percent": -74, "list_of_orders": [{"order": "parallel spins", "energy_meV_per_magnetic_atom": 0}, {"order": "spins opposed in all of the Ni–Ni pairs at 3.98 Å and all at 4.17 Å (no moment on Rh)", "energy_meV_per_magnetic_atom": 16.7}, {"order": "spins opposed in half of the Ni–Ni pairs at 3.98 Å and half at 4.17 Å (0.3 μB on Ni and 0.1 μB on Rh)", "energy_meV_per_magnetic_atom": 39}, {"order": "spins opposed in none of the Ni–Ni pairs at 3.98 Å and half at 4.17 Å (0.3 μB on Ni and 0.1 μB on Rh)", "energy_meV_per_magnetic_atom": 40}]}, "ground_state": {"method": "r²SCAN", "program": "dft", "energy_above_hull_meV_per_atom": 89}, "notes_on_the_results": {"notes": ["By their coarse meshes of k-points, the list's energies can be several meV off.", "The polarisation is averaged over about 0.1 eV, and is negative since it favours the minority spin.", "This is the lowest state found from 11 collinear starts. The list's distances and energies, per Ni, are from rougher runs with fewer k-points, on the structure relaxed from parallel spins. With the full k-points, and relaxed only where that promised a gain, the best other state lies 15.8 meV per Ni higher. The list leaves out the state without moments, which lies at +48."]}}